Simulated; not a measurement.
{"formula": "LaAgAl", "space_group": "Imm2", "property": "electric field gradients and quadrupole couplings", "method": {"name": "r²SCAN", "program": "dft", "known_error": "In our tests on 74 crystals, 83 quadrupole couplings of various elements lay typically 10% from the measured ones, and within 25% four times in five, though small ones can be far off."}, "notes": ["The gradients are for atoms at rest. Vzz is the tensor's principal value of largest size. A coupling is the size of eQVzz/h, for the isotope's tabulated quadrupole moment Q (Stone, IAEA, INDC(NDS)-0833, 2021). A site's number counts its element's sites in the structure's order."], "caution": "Some of these results are doubtful; see the notes after them.", "values": {"sites": {"La1": {"Vzz_1e21_V_per_m2": 4.9, "asymmetry": 0.41, "isotope": "139La", "quadrupole_coupling_size_MHz": 24.4, "highest_NQR_line_MHz": 5.14}, "La2": {"Vzz_1e21_V_per_m2": -4.79, "asymmetry": 0.69, "isotope": "139La", "quadrupole_coupling_size_MHz": 23.9, "highest_NQR_line_MHz": 4.86}, "Ag": {"Vzz_1e21_V_per_m2": 15.6, "asymmetry": 0.15}, "Al": {"Vzz_1e21_V_per_m2": 0.72, "asymmetry": 0.54, "Vzz_axis": "at 87° to its shortest bond (to Ag)", "isotope": "27Al", "quadrupole_coupling_size_MHz": 2.57, "highest_NQR_line_MHz": 0.733}}}, "structure": {"cell": {"a": 4.761, "b": 7.585, "c": 8.046}, "sites": [["La", "2a", 0, 0, 0], ["La", "2b", 0, 0.5, 0.0699], ["Ag", "4d", 0, 0.2143, 0.371], ["Al", "4d", 0, 0.3134, 0.7029]], "relaxed_in": "r²SCAN", "starting_structure": "a calculated one, made by putting other elements into a structure from the Materials Project or the Crystallography Open Database and relaxing it with the learned potential PET-OMat"}, "ground_state": {"method": "r²SCAN", "program": "dft", "energy_above_hull_meV_per_atom": 0, "magnetic_order": "none"}, "notes_on_the_results": {"notes": ["By Löwdin's projections, Al's p orbital along the axis of Vzz holds 0.79 electrons, and the two across it 0.88 each on average. These counts move charge from anions to cations, so they compare only between sites with like neighbours, and to about 0.03 electron. In our tests an imbalance of under 0.2 electron followed the gradient poorly.", "At La1, La2 and Ag, a coarser mesh of k-points may change the gradient by up to a quarter, or by 0.04 × 10²¹ V/m² where it is small.", "The remaining notes are on the crystal's structure and ground state.", "Learned potentials relaxed some other structures of this formula and put them higher, and DFT didn't calculate them, so one may still be lower."]}, "run_times": {"this_property": ["r²SCAN single point with electric field gradients (6 atoms, 2,916 k-points): 24 s on 16 vCPUs (AMD EPYC).", "r²SCAN single point with electric field gradients (6 atoms, 1,296 k-points): 33 s on 4 vCPUs (AMD EPYC).", "r²SCAN single point (6 atoms, 576 k-points): 32 s on 4 vCPUs (AMD EPYC).", "Together these used 11 vCPU-minutes."]}}